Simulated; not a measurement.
{"formula": "Sr3GaRhO6", "space_group": "R-3c", "property": "lattice thermal conductivity", "of": {"temperature_K": 300}, "method": {"name": "the phonons' Boltzmann equation with three-phonon, four-phonon and isotope scattering, and wave-like tunnelling between branches, on forces from r²SCAN", "program": "The DFT code, phono3py 4.13 and FourPhonon 1.3, with our own scripts for the force constants", "known_error": "In our test of r²SCAN near 300 K on 7 crystals with such strongly damped phonons, it was typically a factor of 1.4 from the measured value, and mostly too low."}, "notes": ["The crystal is taken as perfectly ordered, and any mixing of its elements on one kind of site, as in a solid solution, would usually lower the conductivity, and greatly if their masses differ widely.", "The conductivity is a mean over directions, for the perfect lattice as it is at 0 K, whether or not that survives to this temperature.", "The force constants were fitted to the forces in 64 randomly displaced supercells, with Born charges found by perturbation theory with r²SCAN.", "The strongest bonds set the cubic forces' share, which says little of a loosely held atom.", "The carriers' medians are weighted by the heat that each mode carries, and that of the free path needn't be the product of the other two. These medians follow whichever modes still carry the heat, so more scattering can raise them.", "Branches are counted from the lowest at each wavevector.", "The phonons' mesh has 375 wavevectors, and a listed mode's share of the heat is that of all its equivalent wavevectors together. The modes nearest Γ also stand for the longer waves that the mesh misses, so their shares, and those of the lowest frequencies, depend on the mesh.", "Tunnelling between branches is in the conductivity, and is left out of the shares of the heat and of the medians.", "Wavevectors q are in the reciprocal axes of the conventional cell.", "The remaining notes are on the crystal's structure and ground state.", "In our tests on compounds of Rh, Ir, Pd, Pt or Au with oxygen or a halogen, the gap in r²SCAN was typically 30 to 50% narrower than HSE06's, which may itself be too wide."], "caution": "Some of these results are doubtful; see the notes after them.", "values": {"conductivity_W_per_m_K": 3.3, "conductivity_by_axis_W_per_m_K": {"a": 2.8, "b": 2.8, "c": 4.4}, "isotopically_pure_conductivity_W_per_m_K": 3.3, "conductivity_in_100_nm_grains_W_per_m_K": 2.7, "conductivity_by_axis_within_one_100_nm_grain_W_per_m_K": {"a": 2.2, "b": 2.2, "c": 3.8}, "frequency_below_which_heat_is_carried_in_100_nm_grains_cm-1": {"50%": 77, "90%": 244}, "percent_of_heat_by_the_lowest_three_branches_in_100_nm_grains": 63, "lattice_thermal_diffusivity_mm2_per_s": 1.3, "isochoric_heat_capacity_MJ_per_m3_K": 2.57, "heat_carriers": {"median_free_path_nm": 20, "median_speed_km_per_s": 3.2, "median_lifetime_ps": 5.2, "percent_of_heat_capacity_that_carries_half_the_heat": 0.76}, "frequency_below_which_heat_is_carried_cm-1": {"50%": 60, "90%": 210}, "percent_of_heat_by_frequency_cm-1": {"0 to 50": 37, "50 to 100": 35, "100 to 150": 10, "150 to 200": 5, "200 to 250": 4, "250 to 300": 2, "300 to 350": 1, "over 350": 5}, "percent_of_heat_by_branch": {"1": 20, "2": 26, "3": 24, "4": 2, "5": 1, "6": 0, "7 to 66": 26}, "modes_that_carry_the_most_heat": [{"branch": 3, "at": "q = (1/5, 0, 0)", "equivalent_wavevectors": 6, "frequency_cm-1": 48, "speed_km_per_s": 5.9, "lifetime_ps": 12, "percent_of_heat": 7.0}, {"branch": 2, "at": "q = (1/5, 0, 0)", "equivalent_wavevectors": 6, "frequency_cm-1": 27, "speed_km_per_s": 3.4, "lifetime_ps": 23, "percent_of_heat": 4.4}, {"branch": 2, "at": "q = (1/5, 0, 1/5)", "equivalent_wavevectors": 6, "frequency_cm-1": 38, "speed_km_per_s": 3.8, "lifetime_ps": 20, "percent_of_heat": 3.9}, {"branch": 2, "at": "q = (0, 1/5, 1/5)", "equivalent_wavevectors": 6, "frequency_cm-1": 39, "speed_km_per_s": 3.7, "lifetime_ps": 18, "percent_of_heat": 3.4}, {"branch": 1, "at": "q = (1/5, 0, 0)", "equivalent_wavevectors": 6, "frequency_cm-1": 23, "speed_km_per_s": 2.8, "lifetime_ps": 21, "percent_of_heat": 2.9}, {"branch": 3, "at": "q = (0, 1/5, 1/5)", "equivalent_wavevectors": 6, "frequency_cm-1": 56, "speed_km_per_s": 5.4, "lifetime_ps": 7.0, "percent_of_heat": 2.7}, {"branch": 3, "at": "q = (0, 0, 1/5)", "equivalent_wavevectors": 2, "frequency_cm-1": 40, "speed_km_per_s": 6.5, "lifetime_ps": 14, "percent_of_heat": 2.5}, {"branch": 3, "at": "q = (1/5, 0, 1/5)", "equivalent_wavevectors": 6, "frequency_cm-1": 59, "speed_km_per_s": 5.5, "lifetime_ps": 5.7, "percent_of_heat": 2.3}], "heat_capacity_weighted_anharmonic_linewidth_percent_of_frequency": 5.3, "cubic_forces_at_classical_thermal_displacements_percent_of_harmonic": 15, "four_phonon_percent_of_heat_carrying_phonons_scattering": 9, "tunnelling_percent_of_conductivity": 21}, "structure": {"cell": {"a": 9.548, "c": 11.073}, "sites": [["Sr", "18e", 0.3707, 0, 0.25], ["Ga", "6a", 0, 0, 0.25], ["Rh", "6b", 0, 0, 0], ["O", "36f", 0.0196, 0.1681, 0.3765]], "relaxed_in": "r²SCAN", "starting_structure": "a guess, made by putting other elements into another crystal's structure, and relaxing or resizing it with learned potentials"}, "ground_state": {"method": "r²SCAN", "program": "dft", "energy_above_hull_meV_per_atom": 0, "magnetic_order": "none"}, "notes_on_the_results": {"notes": ["The conductivity would be 8% higher without four-phonon scattering, and 1% higher in the relaxation-time approximation.", "Our own correction for the longest sound waves, which phono3py's mesh samples poorly, gives 12% of the conductivity.", "The grains' walls are taken to scatter every phonon. The conductivity in grains includes 0.70 W/(m K) of tunnelling, which was calculated again with the walls' scattering added to the modes' widths. The values by axis within one grain include tunnelling.", "Tunnelling isn't calculated again for the mean values without four-phonon scattering and with one isotope of each element, but is held at 0.70 W/(m K).", "By the fitted force constants, the lowest optical mode at Γ is 111 cm⁻¹, moving the atoms mostly along c, with 96% of its kinetic energy on Sr; and the lowest mode of the waves that double the cell, at q = (1/2, 0, 1/2), is 74 cm⁻¹, moving the atoms mostly perpendicular to c, with 56% of its kinetic energy on Sr, 16% on O, 14% on Rh and 14% on Ga. A mode can be low because its atoms are heavy, so these shares needn't show which atom is held most loosely.", "At 300 K its phonons are strongly damped. Heat then also shifts their frequencies, which is left out, and can change the value by a third or more.", "A separate calculation of its harmonic spectrum, by frozen waves, found no imaginary mode at its own wavevectors."]}, "run_times": {"this_property": ["Drawing of randomly displaced supercells: 3 s on 4 vCPUs (AMD EPYC).", "r²SCAN single point, 62 runs: from 11 s (88 atoms, 4 k-points) to 38 s (110 atoms, 2×2×2 k-mesh) on 16 vCPUs (AMD EPYC), summing to 18 min.", "r²SCAN single point, 6 runs (66 atoms, 4 k-points): 23 to 26 s each on 4 vCPUs (AMD EPYC), summing to 2.4 min.", "r²SCAN DFPT permittivity and Born charges with their ground state (22 atoms, 54 k-points, further k-points of its own for the field's response): 20 s on 16 vCPUs (AMD EPYC).", "phono3py and FourPhonon, phonon Boltzmann transport with three-phonon scattering and randomly sampled four-phonon processes, after a fit of force constants to given forces (22 atoms, 375 three-phonon q-points): 4.2 min on 16 vCPUs (AMD EPYC).", "Together these used 6.3 vCPU-hours."]}}